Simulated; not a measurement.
{"series": "XPS lines: the vacancy at site 66 in a stack of Si₀.₇₅Ge₀.₂₅ on Si(001), and in stacks of the same bonding, by the alloy's share of Ge", "what_changes": "the alloy's share of Ge. The atom with the hole differs too, as each member says", "about": "These values are gathered from the members' own records, and the series may have further members that aren't given here. A pair of members is compared in the methods that have both. The methods disagree on it if two put it in opposite orders, each by more than any stated margin, and it's otherwise too close to tell if one is within that margin. Signs are counted likewise. A percentage is null where the mean size is within the margin. Agreement between methods doesn't show that they're right.", "quantities": [{"quantity": "the change that the defect makes in an atom's Ge 2p binding energy, in eV, with the defect in charge 0", "methods_and_checks": [{"for": ["25%: a vacancy of Si (built at Si66), 7.6 Å into the Si₀.₇₅Ge₀.₂₅ from interface 1: Ge73, 2.0 Å from the defect's centre, with bonds to two Si and one Ge"], "about": "XPS binding energies by ΔSCF in VASP 6.6.1, with plane waves to 420 eV and PAW potentials, in the screened hybrid HSE06, the meta-GGA r²SCAN and the GGA PBEsol, each self-consistent. A binding energy is the total energy with one core electron taken from one atom, less the ground state's, with the atoms held. The valence electrons relax about the hole. The hole is spherical and has no spin, and the other core electrons are frozen, so there are no multiplets, spin–orbit splittings, satellites or widths. The structures were relaxed beforehand in our DFT code's HSE06. The runs have the one k-point (¼, ¼, ¼). The electron leaves the cell, and the hole's periodic images are removed by this study's own solution of Komsa and Pasquarello's model, with the layers' calculated optical permittivities. That leaves a lone hole at its nearest interface, with the thick layer on each side going on for ever, and with any layer of under 8.5 Å between them as it is. No layer has free carriers. The defect has the lowest form that a search found near its site, from starts that were built by rule or proposed by learned potentials. It's named as it was built, and its bonds show what it became. Only a few of the added and near atoms have a hole. Most near ones were picked for a bond to an added atom or for the largest change of their potential in our DFT code, so they aren't typical. Each charge has the spin that a search for lower electronic states found in our DFT code, and keeps it with the hole. Of the charges that stayed at the defect, those given are up to three that HSE06 has lowest as the Fermi level crosses the gap of Si₀.₇₅Ge₀.₂₅, with the one at its top, and the neutral one of a bare O vacancy. None under −4 was tried, and those over +4 only for some impurities and added protons. The defect's own images are removed by that model too, with static permittivities, and its cell is lined up with the clean stack at the far atoms. Each binding energy is calculated as a difference from the same line in a gas. A shift uses no measured value. The valence edge of Si₀.₇₅Ge₀.₂₅ is its bulk's, at the layer's middle in the clean stack, in each functional's own bands, and a crystal's includes spin–orbit coupling. Its distance from this cell's last filled level is our DFT code's, with r²SCAN's for PBEsol. A measurement from the Fermi level is higher by that level's height over the edge. Against measurements, this study's HSE06 values (r²SCAN's at metals) were off on average by 0.32 eV (28.4%) in 55 shifts of atoms at interfaces or defects (with the right sign in 50 of the 51 of 0.3 eV or more), 0.33 eV (12.1%) in 16 shifts between layers (with the right sign in 16 of the 16 of 0.3 eV or more) and 0.42 eV (42% of a typical shift of 1 eV) in 38 lines counted from another element's or from a metal's Fermi level. Our marks are 25% with nine right signs in ten for each of the first two groups, and 0.5 eV for the third. By those, the first misses. Without GeO₂'s values, whose miss led us to change Ge's PAW file, the first group was 0.29 eV (26.6%) off, and the first misses. 49 more measured values have no calculated one. A measured peak's assignment to a bonding is itself often inferred, and some were measured on another shell, as Ga's and Ge's 3d. Of the shifts in the first two groups, Ge's 5 were 0.70 eV (39%) off, too small. As a test of the frozen core, HSE06's shifts between gas molecules were set against all-electron ΔSCF in PySCF: Ge 2p was, on average over 4 shifts, 0.04 eV (1%) too large. Each value is one atom's, in one small model, and atoms of one bonding differ by a few tenths of an eV in a glass. The core is frozen but for the hole."}, {"for": ["50%: a vacancy of Si (built at Si66), 7.7 Å into the Si₀.₅Ge₀.₅ from interface 1: Ge56, 2.1 Å from the defect's centre, with bonds to three Si"], "about": "XPS binding energies by ΔSCF in VASP 6.6.1, with plane waves to 420 eV and PAW potentials, in the screened hybrid HSE06, the meta-GGA r²SCAN and the GGA PBEsol, each self-consistent. A binding energy is the total energy with one core electron taken from one atom, less the ground state's, with the atoms held. The valence electrons relax about the hole. The hole is spherical and has no spin, and the other core electrons are frozen, so there are no multiplets, spin–orbit splittings, satellites or widths. The structures were relaxed beforehand in our DFT code's HSE06. The runs have the one k-point (¼, ¼, ¼). The electron leaves the cell, and the hole's periodic images are removed by this study's own solution of Komsa and Pasquarello's model, with the layers' calculated optical permittivities. That leaves a lone hole at its nearest interface, with the thick layer on each side going on for ever, and with any layer of under 8.5 Å between them as it is. No layer has free carriers. The defect has the lowest form that a search found near its site, from starts that were built by rule or proposed by learned potentials. It's named as it was built, and its bonds show what it became. Only a few of the added and near atoms have a hole. Most near ones were picked for a bond to an added atom or for the largest change of their potential in our DFT code, so they aren't typical. Each charge has the spin that a search for lower electronic states found in our DFT code, and keeps it with the hole. Of the charges that stayed at the defect, those given are up to three that HSE06 has lowest as the Fermi level crosses the gap of Si₀.₅Ge₀.₅, with the one at its top, and the neutral one of a bare O vacancy. None under −4 was tried, and those over +4 only for some impurities and added protons. The defect's own images are removed by that model too, with static permittivities, and its cell is lined up with the clean stack at the far atoms. Each binding energy is calculated as a difference from the same line in a gas. A shift uses no measured value. The valence edge of Si₀.₅Ge₀.₅ is its bulk's, at the layer's middle in the clean stack, in each functional's own bands, and a crystal's includes spin–orbit coupling. Its distance from this cell's last filled level is our DFT code's, with r²SCAN's for PBEsol. A measurement from the Fermi level is higher by that level's height over the edge. Against measurements, this study's HSE06 values (r²SCAN's at metals) were off on average by 0.32 eV (28.4%) in 55 shifts of atoms at interfaces or defects (with the right sign in 50 of the 51 of 0.3 eV or more), 0.33 eV (12.1%) in 16 shifts between layers (with the right sign in 16 of the 16 of 0.3 eV or more) and 0.42 eV (42% of a typical shift of 1 eV) in 38 lines counted from another element's or from a metal's Fermi level. Our marks are 25% with nine right signs in ten for each of the first two groups, and 0.5 eV for the third. By those, the first misses. Without GeO₂'s values, whose miss led us to change Ge's PAW file, the first group was 0.29 eV (26.6%) off, and the first misses. 49 more measured values have no calculated one. A measured peak's assignment to a bonding is itself often inferred, and some were measured on another shell, as Ga's and Ge's 3d. Of the shifts in the first two groups, Ge's 5 were 0.70 eV (39%) off, too small. As a test of the frozen core, HSE06's shifts between gas molecules were set against all-electron ΔSCF in PySCF: Ge 2p was, on average over 4 shifts, 0.04 eV (1%) too large. Each value is one atom's, in one small model, and atoms of one bonding differ by a few tenths of an eV in a glass. The core is frozen but for the hole."}], "members": [{"member": "25%: a vacancy of Si (built at Si66), 7.6 Å into the Si₀.₇₅Ge₀.₂₅ from interface 1: Ge73, 2.0 Å from the defect's centre, with bonds to two Si and one Ge", "HSE06": -0.01, "r²SCAN": -0.13, "PBEsol": -0.16}, {"member": "50%: a vacancy of Si (built at Si66), 7.7 Å into the Si₀.₅Ge₀.₅ from interface 1: Ge56, 2.1 Å from the defect's centre, with bonds to three Si", "HSE06": -0.08, "r²SCAN": -0.2, "PBEsol": -0.21}], "agreement": {"margin": 0.1, "all methods": {"on_each_member's_sign": {"agree": 0, "disagree": 0, "too_close_to_tell": 2}, "on_each_pair's_order": {"agree": 0, "disagree": 0, "too_close_to_tell": 1}}, "r²SCAN against HSE06": {"on_each_member's_sign": {"agree": 0, "disagree": 0, "too_close_to_tell": 2}, "on_each_pair's_order": {"agree": 0, "disagree": 0, "too_close_to_tell": 1}, "mean_difference": -0.12, "mean_absolute_difference_as_percent_of_the_mean_size": null, "mean_absolute_difference_in_changes_between_members_as_percent_of_their_mean_size": null}, "PBEsol against HSE06": {"on_each_member's_sign": {"agree": 0, "disagree": 0, "too_close_to_tell": 2}, "on_each_pair's_order": {"agree": 0, "disagree": 0, "too_close_to_tell": 1}, "mean_difference": -0.14, "mean_absolute_difference_as_percent_of_the_mean_size": null, "mean_absolute_difference_in_changes_between_members_as_percent_of_their_mean_size": null}}}, {"quantity": "the change that the defect makes in an atom's Ge 2p binding energy, in eV, with the defect in charge −1", "methods_and_checks": [{"for": ["25%: a vacancy of Si (built at Si66), 7.6 Å into the Si₀.₇₅Ge₀.₂₅ from interface 1: Ge73, 2.0 Å from the defect's centre, with bonds to two Si and one Ge"], "about": "XPS binding energies by ΔSCF in VASP 6.6.1, with plane waves to 420 eV and PAW potentials, in the screened hybrid HSE06, the meta-GGA r²SCAN and the GGA PBEsol, each self-consistent. A binding energy is the total energy with one core electron taken from one atom, less the ground state's, with the atoms held. The valence electrons relax about the hole. The hole is spherical and has no spin, and the other core electrons are frozen, so there are no multiplets, spin–orbit splittings, satellites or widths. The structures were relaxed beforehand in our DFT code's HSE06. The runs have the one k-point (¼, ¼, ¼). The electron leaves the cell, and the hole's periodic images are removed by this study's own solution of Komsa and Pasquarello's model, with the layers' calculated optical permittivities. That leaves a lone hole at its nearest interface, with the thick layer on each side going on for ever, and with any layer of under 8.5 Å between them as it is. No layer has free carriers. The defect has the lowest form that a search found near its site, from starts that were built by rule or proposed by learned potentials. It's named as it was built, and its bonds show what it became. Only a few of the added and near atoms have a hole. Most near ones were picked for a bond to an added atom or for the largest change of their potential in our DFT code, so they aren't typical. Each charge has the spin that a search for lower electronic states found in our DFT code, and keeps it with the hole. Of the charges that stayed at the defect, those given are up to three that HSE06 has lowest as the Fermi level crosses the gap of Si₀.₇₅Ge₀.₂₅, with the one at its top, and the neutral one of a bare O vacancy. None under −4 was tried, and those over +4 only for some impurities and added protons. The defect's own images are removed by that model too, with static permittivities, and its cell is lined up with the clean stack at the far atoms. Each binding energy is calculated as a difference from the same line in a gas. A shift uses no measured value. The valence edge of Si₀.₇₅Ge₀.₂₅ is its bulk's, at the layer's middle in the clean stack, in each functional's own bands, and a crystal's includes spin–orbit coupling. Its distance from this cell's last filled level is our DFT code's, with r²SCAN's for PBEsol. A measurement from the Fermi level is higher by that level's height over the edge. Against measurements, this study's HSE06 values (r²SCAN's at metals) were off on average by 0.32 eV (28.4%) in 55 shifts of atoms at interfaces or defects (with the right sign in 50 of the 51 of 0.3 eV or more), 0.33 eV (12.1%) in 16 shifts between layers (with the right sign in 16 of the 16 of 0.3 eV or more) and 0.42 eV (42% of a typical shift of 1 eV) in 38 lines counted from another element's or from a metal's Fermi level. Our marks are 25% with nine right signs in ten for each of the first two groups, and 0.5 eV for the third. By those, the first misses. Without GeO₂'s values, whose miss led us to change Ge's PAW file, the first group was 0.29 eV (26.6%) off, and the first misses. 49 more measured values have no calculated one. A measured peak's assignment to a bonding is itself often inferred, and some were measured on another shell, as Ga's and Ge's 3d. Of the shifts in the first two groups, Ge's 5 were 0.70 eV (39%) off, too small. As a test of the frozen core, HSE06's shifts between gas molecules were set against all-electron ΔSCF in PySCF: Ge 2p was, on average over 4 shifts, 0.04 eV (1%) too large. Each value is one atom's, in one small model, and atoms of one bonding differ by a few tenths of an eV in a glass. The core is frozen but for the hole."}, {"for": ["50%: a vacancy of Si (built at Si66), 7.7 Å into the Si₀.₅Ge₀.₅ from interface 1: Ge56, 2.1 Å from the defect's centre, with bonds to three Si"], "about": "XPS binding energies by ΔSCF in VASP 6.6.1, with plane waves to 420 eV and PAW potentials, in the screened hybrid HSE06, the meta-GGA r²SCAN and the GGA PBEsol, each self-consistent. A binding energy is the total energy with one core electron taken from one atom, less the ground state's, with the atoms held. The valence electrons relax about the hole. The hole is spherical and has no spin, and the other core electrons are frozen, so there are no multiplets, spin–orbit splittings, satellites or widths. The structures were relaxed beforehand in our DFT code's HSE06. The runs have the one k-point (¼, ¼, ¼). The electron leaves the cell, and the hole's periodic images are removed by this study's own solution of Komsa and Pasquarello's model, with the layers' calculated optical permittivities. That leaves a lone hole at its nearest interface, with the thick layer on each side going on for ever, and with any layer of under 8.5 Å between them as it is. No layer has free carriers. The defect has the lowest form that a search found near its site, from starts that were built by rule or proposed by learned potentials. It's named as it was built, and its bonds show what it became. Only a few of the added and near atoms have a hole. Most near ones were picked for a bond to an added atom or for the largest change of their potential in our DFT code, so they aren't typical. Each charge has the spin that a search for lower electronic states found in our DFT code, and keeps it with the hole. Of the charges that stayed at the defect, those given are up to three that HSE06 has lowest as the Fermi level crosses the gap of Si₀.₅Ge₀.₅, with the one at its top, and the neutral one of a bare O vacancy. None under −4 was tried, and those over +4 only for some impurities and added protons. The defect's own images are removed by that model too, with static permittivities, and its cell is lined up with the clean stack at the far atoms. Each binding energy is calculated as a difference from the same line in a gas. A shift uses no measured value. The valence edge of Si₀.₅Ge₀.₅ is its bulk's, at the layer's middle in the clean stack, in each functional's own bands, and a crystal's includes spin–orbit coupling. Its distance from this cell's last filled level is our DFT code's, with r²SCAN's for PBEsol. A measurement from the Fermi level is higher by that level's height over the edge. Against measurements, this study's HSE06 values (r²SCAN's at metals) were off on average by 0.32 eV (28.4%) in 55 shifts of atoms at interfaces or defects (with the right sign in 50 of the 51 of 0.3 eV or more), 0.33 eV (12.1%) in 16 shifts between layers (with the right sign in 16 of the 16 of 0.3 eV or more) and 0.42 eV (42% of a typical shift of 1 eV) in 38 lines counted from another element's or from a metal's Fermi level. Our marks are 25% with nine right signs in ten for each of the first two groups, and 0.5 eV for the third. By those, the first misses. Without GeO₂'s values, whose miss led us to change Ge's PAW file, the first group was 0.29 eV (26.6%) off, and the first misses. 49 more measured values have no calculated one. A measured peak's assignment to a bonding is itself often inferred, and some were measured on another shell, as Ga's and Ge's 3d. Of the shifts in the first two groups, Ge's 5 were 0.70 eV (39%) off, too small. As a test of the frozen core, HSE06's shifts between gas molecules were set against all-electron ΔSCF in PySCF: Ge 2p was, on average over 4 shifts, 0.04 eV (1%) too large. Each value is one atom's, in one small model, and atoms of one bonding differ by a few tenths of an eV in a glass. The core is frozen but for the hole."}], "members": [{"member": "25%: a vacancy of Si (built at Si66), 7.6 Å into the Si₀.₇₅Ge₀.₂₅ from interface 1: Ge73, 2.0 Å from the defect's centre, with bonds to two Si and one Ge", "HSE06": -0.84, "r²SCAN": -0.85, "PBEsol": -0.74}, {"member": "50%: a vacancy of Si (built at Si66), 7.7 Å into the Si₀.₅Ge₀.₅ from interface 1: Ge56, 2.1 Å from the defect's centre, with bonds to three Si", "HSE06": -0.84, "r²SCAN": -0.86, "PBEsol": -0.74}], "agreement": {"margin": 0.1, "all methods": {"on_each_member's_sign": {"agree": 2, "disagree": 0}, "on_each_pair's_order": {"agree": 0, "disagree": 0, "too_close_to_tell": 1}}, "r²SCAN against HSE06": {"on_each_member's_sign": {"agree": 2, "disagree": 0}, "on_each_pair's_order": {"agree": 0, "disagree": 0, "too_close_to_tell": 1}, "mean_difference": -0.015, "mean_absolute_difference_as_percent_of_the_mean_size": 1.8, "mean_absolute_difference_in_changes_between_members_as_percent_of_their_mean_size": null}, "PBEsol against HSE06": {"on_each_member's_sign": {"agree": 2, "disagree": 0}, "on_each_pair's_order": {"agree": 0, "disagree": 0, "too_close_to_tell": 1}, "mean_difference": 0.1, "mean_absolute_difference_as_percent_of_the_mean_size": 11.9, "mean_absolute_difference_in_changes_between_members_as_percent_of_their_mean_size": null}}}, {"quantity": "the change that the defect makes in an atom's Ge 2p binding energy, in eV, with the defect in charge −2", "methods_and_checks": [{"for": ["25%: a vacancy of Si (built at Si66), 7.6 Å into the Si₀.₇₅Ge₀.₂₅ from interface 1: Ge73, 2.1 Å from the defect's centre, with bonds to three Si and one Ge"], "about": "XPS binding energies by ΔSCF in VASP 6.6.1, with plane waves to 420 eV and PAW potentials, in the screened hybrid HSE06, the meta-GGA r²SCAN and the GGA PBEsol, each self-consistent. A binding energy is the total energy with one core electron taken from one atom, less the ground state's, with the atoms held. The valence electrons relax about the hole. The hole is spherical and has no spin, and the other core electrons are frozen, so there are no multiplets, spin–orbit splittings, satellites or widths. The structures were relaxed beforehand in our DFT code's HSE06. The runs have the one k-point (¼, ¼, ¼). The electron leaves the cell, and the hole's periodic images are removed by this study's own solution of Komsa and Pasquarello's model, with the layers' calculated optical permittivities. That leaves a lone hole at its nearest interface, with the thick layer on each side going on for ever, and with any layer of under 8.5 Å between them as it is. No layer has free carriers. The defect has the lowest form that a search found near its site, from starts that were built by rule or proposed by learned potentials. It's named as it was built, and its bonds show what it became. Only a few of the added and near atoms have a hole. Most near ones were picked for a bond to an added atom or for the largest change of their potential in our DFT code, so they aren't typical. Each charge has the spin that a search for lower electronic states found in our DFT code, and keeps it with the hole. Of the charges that stayed at the defect, those given are up to three that HSE06 has lowest as the Fermi level crosses the gap of Si₀.₇₅Ge₀.₂₅, with the one at its top, and the neutral one of a bare O vacancy. None under −4 was tried, and those over +4 only for some impurities and added protons. The defect's own images are removed by that model too, with static permittivities, and its cell is lined up with the clean stack at the far atoms. Each binding energy is calculated as a difference from the same line in a gas. A shift uses no measured value. The valence edge of Si₀.₇₅Ge₀.₂₅ is its bulk's, at the layer's middle in the clean stack, in each functional's own bands, and a crystal's includes spin–orbit coupling. Its distance from this cell's last filled level is our DFT code's, with r²SCAN's for PBEsol. A measurement from the Fermi level is higher by that level's height over the edge. Against measurements, this study's HSE06 values (r²SCAN's at metals) were off on average by 0.32 eV (28.4%) in 55 shifts of atoms at interfaces or defects (with the right sign in 50 of the 51 of 0.3 eV or more), 0.33 eV (12.1%) in 16 shifts between layers (with the right sign in 16 of the 16 of 0.3 eV or more) and 0.42 eV (42% of a typical shift of 1 eV) in 38 lines counted from another element's or from a metal's Fermi level. Our marks are 25% with nine right signs in ten for each of the first two groups, and 0.5 eV for the third. By those, the first misses. Without GeO₂'s values, whose miss led us to change Ge's PAW file, the first group was 0.29 eV (26.6%) off, and the first misses. 49 more measured values have no calculated one. A measured peak's assignment to a bonding is itself often inferred, and some were measured on another shell, as Ga's and Ge's 3d. Of the shifts in the first two groups, Ge's 5 were 0.70 eV (39%) off, too small. As a test of the frozen core, HSE06's shifts between gas molecules were set against all-electron ΔSCF in PySCF: Ge 2p was, on average over 4 shifts, 0.04 eV (1%) too large. Each value is one atom's, in one small model, and atoms of one bonding differ by a few tenths of an eV in a glass. The core is frozen but for the hole."}, {"for": ["50%: a vacancy of Si (built at Si66), 7.7 Å into the Si₀.₅Ge₀.₅ from interface 1: Ge56, 2.0 Å from the defect's centre, with bonds to three Si"], "about": "XPS binding energies by ΔSCF in VASP 6.6.1, with plane waves to 420 eV and PAW potentials, in the screened hybrid HSE06, the meta-GGA r²SCAN and the GGA PBEsol, each self-consistent. A binding energy is the total energy with one core electron taken from one atom, less the ground state's, with the atoms held. The valence electrons relax about the hole. The hole is spherical and has no spin, and the other core electrons are frozen, so there are no multiplets, spin–orbit splittings, satellites or widths. The structures were relaxed beforehand in our DFT code's HSE06. The runs have the one k-point (¼, ¼, ¼). The electron leaves the cell, and the hole's periodic images are removed by this study's own solution of Komsa and Pasquarello's model, with the layers' calculated optical permittivities. That leaves a lone hole at its nearest interface, with the thick layer on each side going on for ever, and with any layer of under 8.5 Å between them as it is. No layer has free carriers. The defect has the lowest form that a search found near its site, from starts that were built by rule or proposed by learned potentials. It's named as it was built, and its bonds show what it became. Only a few of the added and near atoms have a hole. Most near ones were picked for a bond to an added atom or for the largest change of their potential in our DFT code, so they aren't typical. Each charge has the spin that a search for lower electronic states found in our DFT code, and keeps it with the hole. Of the charges that stayed at the defect, those given are up to three that HSE06 has lowest as the Fermi level crosses the gap of Si₀.₅Ge₀.₅, with the one at its top, and the neutral one of a bare O vacancy. None under −4 was tried, and those over +4 only for some impurities and added protons. The defect's own images are removed by that model too, with static permittivities, and its cell is lined up with the clean stack at the far atoms. Each binding energy is calculated as a difference from the same line in a gas. A shift uses no measured value. The valence edge of Si₀.₅Ge₀.₅ is its bulk's, at the layer's middle in the clean stack, in each functional's own bands, and a crystal's includes spin–orbit coupling. Its distance from this cell's last filled level is our DFT code's, with r²SCAN's for PBEsol. A measurement from the Fermi level is higher by that level's height over the edge. Against measurements, this study's HSE06 values (r²SCAN's at metals) were off on average by 0.32 eV (28.4%) in 55 shifts of atoms at interfaces or defects (with the right sign in 50 of the 51 of 0.3 eV or more), 0.33 eV (12.1%) in 16 shifts between layers (with the right sign in 16 of the 16 of 0.3 eV or more) and 0.42 eV (42% of a typical shift of 1 eV) in 38 lines counted from another element's or from a metal's Fermi level. Our marks are 25% with nine right signs in ten for each of the first two groups, and 0.5 eV for the third. By those, the first misses. Without GeO₂'s values, whose miss led us to change Ge's PAW file, the first group was 0.29 eV (26.6%) off, and the first misses. 49 more measured values have no calculated one. A measured peak's assignment to a bonding is itself often inferred, and some were measured on another shell, as Ga's and Ge's 3d. Of the shifts in the first two groups, Ge's 5 were 0.70 eV (39%) off, too small. As a test of the frozen core, HSE06's shifts between gas molecules were set against all-electron ΔSCF in PySCF: Ge 2p was, on average over 4 shifts, 0.04 eV (1%) too large. Each value is one atom's, in one small model, and atoms of one bonding differ by a few tenths of an eV in a glass. The core is frozen but for the hole."}], "members": [{"member": "25%: a vacancy of Si (built at Si66), 7.6 Å into the Si₀.₇₅Ge₀.₂₅ from interface 1: Ge73, 2.1 Å from the defect's centre, with bonds to three Si and one Ge", "HSE06": -0.92, "r²SCAN": -0.9, "PBEsol": -0.79}, {"member": "50%: a vacancy of Si (built at Si66), 7.7 Å into the Si₀.₅Ge₀.₅ from interface 1: Ge56, 2.0 Å from the defect's centre, with bonds to three Si", "note": "With the defect in charge −2, in a cell of twice the area, where it may have relaxed to another form, the potential at these atoms differs by up to 0.37 eV in our DFT code's HSE06. Going by the potential at this atom in our DFT code's HSE06, a cell of twice the area would add -0.26 eV to its line.", "HSE06": -1.07, "r²SCAN": -1.04, "PBEsol": -0.88}], "agreement": {"margin": 0.1, "all methods": {"on_each_member's_sign": {"agree": 2, "disagree": 0}, "on_each_pair's_order": {"agree": 0, "disagree": 0, "too_close_to_tell": 1}}, "r²SCAN against HSE06": {"on_each_member's_sign": {"agree": 2, "disagree": 0}, "on_each_pair's_order": {"agree": 1, "disagree": 0}, "mean_difference": 0.025, "mean_absolute_difference_as_percent_of_the_mean_size": 2.5, "mean_absolute_difference_in_changes_between_members_as_percent_of_their_mean_size": 6.7}, "PBEsol against HSE06": {"on_each_member's_sign": {"agree": 2, "disagree": 0}, "on_each_pair's_order": {"agree": 0, "disagree": 0, "too_close_to_tell": 1}, "mean_difference": 0.16, "mean_absolute_difference_as_percent_of_the_mean_size": 16.1, "mean_absolute_difference_in_changes_between_members_as_percent_of_their_mean_size": 40.0}}}, {"quantity": "the change that the defect makes in an atom's Si 2p binding energy, in eV, with the defect in charge −1", "methods_and_checks": [{"for": ["25%: a vacancy of Si (built at Si66), 7.6 Å into the Si₀.₇₅Ge₀.₂₅ from interface 1: Si56, 2.0 Å from the defect's centre, with bonds to three Si", "25%: a vacancy of Si (built at Si66), 7.6 Å into the Si₀.₇₅Ge₀.₂₅ from interface 1: Si77, 2.2 Å from the defect's centre, with bonds to three Si"], "about": "XPS binding energies by ΔSCF in VASP 6.6.1, with plane waves to 420 eV and PAW potentials, in the screened hybrid HSE06, the meta-GGA r²SCAN and the GGA PBEsol, each self-consistent. A binding energy is the total energy with one core electron taken from one atom, less the ground state's, with the atoms held. The valence electrons relax about the hole. The hole is spherical and has no spin, and the other core electrons are frozen, so there are no multiplets, spin–orbit splittings, satellites or widths. The structures were relaxed beforehand in our DFT code's HSE06. The runs have the one k-point (¼, ¼, ¼). The electron leaves the cell, and the hole's periodic images are removed by this study's own solution of Komsa and Pasquarello's model, with the layers' calculated optical permittivities. That leaves a lone hole at its nearest interface, with the thick layer on each side going on for ever, and with any layer of under 8.5 Å between them as it is. No layer has free carriers. The defect has the lowest form that a search found near its site, from starts that were built by rule or proposed by learned potentials. It's named as it was built, and its bonds show what it became. Only a few of the added and near atoms have a hole. Most near ones were picked for a bond to an added atom or for the largest change of their potential in our DFT code, so they aren't typical. Each charge has the spin that a search for lower electronic states found in our DFT code, and keeps it with the hole. Of the charges that stayed at the defect, those given are up to three that HSE06 has lowest as the Fermi level crosses the gap of Si₀.₇₅Ge₀.₂₅, with the one at its top, and the neutral one of a bare O vacancy. None under −4 was tried, and those over +4 only for some impurities and added protons. The defect's own images are removed by that model too, with static permittivities, and its cell is lined up with the clean stack at the far atoms. Each binding energy is calculated as a difference from the same line in a gas, and put on an absolute scale by the measured Si 2p at 107.3 eV in SiH₄ (as given in Ozaki, arXiv:1607.05544, 2016). A shift uses no measured value. The valence edge of Si₀.₇₅Ge₀.₂₅ is its bulk's, at the layer's middle in the clean stack, in each functional's own bands, and a crystal's includes spin–orbit coupling. Its distance from this cell's last filled level is our DFT code's, with r²SCAN's for PBEsol. A measurement from the Fermi level is higher by that level's height over the edge. Against measurements, this study's HSE06 values (r²SCAN's at metals) were off on average by 0.32 eV (28.4%) in 55 shifts of atoms at interfaces or defects (with the right sign in 50 of the 51 of 0.3 eV or more), 0.33 eV (12.1%) in 16 shifts between layers (with the right sign in 16 of the 16 of 0.3 eV or more) and 0.42 eV (42% of a typical shift of 1 eV) in 38 lines counted from another element's or from a metal's Fermi level. Our marks are 25% with nine right signs in ten for each of the first two groups, and 0.5 eV for the third. By those, the first misses. Without GeO₂'s values, whose miss led us to change Ge's PAW file, the first group was 0.29 eV (26.6%) off, and the first misses. 49 more measured values have no calculated one. A measured peak's assignment to a bonding is itself often inferred, and some were measured on another shell, as Ga's and Ge's 3d. Of the shifts in the first two groups, Si's 36 were 0.20 eV (10.8%) off. As a test of the frozen core, HSE06's shifts between gas molecules were set against all-electron ΔSCF in PySCF: Si 2p was, on average over 5 shifts, 0.26 eV (12%) too large. Each value is one atom's, in one small model, and atoms of one bonding differ by a few tenths of an eV in a glass. The core is frozen but for the hole."}, {"for": ["50%: a vacancy of Si (built at Si66), 7.7 Å into the Si₀.₅Ge₀.₅ from interface 1: Si83, 3.9 Å from the defect's centre, with bonds to two Ge and two Si"], "about": "XPS binding energies by ΔSCF in VASP 6.6.1, with plane waves to 420 eV and PAW potentials, in the screened hybrid HSE06, the meta-GGA r²SCAN and the GGA PBEsol, each self-consistent. A binding energy is the total energy with one core electron taken from one atom, less the ground state's, with the atoms held. The valence electrons relax about the hole. The hole is spherical and has no spin, and the other core electrons are frozen, so there are no multiplets, spin–orbit splittings, satellites or widths. The structures were relaxed beforehand in our DFT code's HSE06. The runs have the one k-point (¼, ¼, ¼). The electron leaves the cell, and the hole's periodic images are removed by this study's own solution of Komsa and Pasquarello's model, with the layers' calculated optical permittivities. That leaves a lone hole at its nearest interface, with the thick layer on each side going on for ever, and with any layer of under 8.5 Å between them as it is. No layer has free carriers. The defect has the lowest form that a search found near its site, from starts that were built by rule or proposed by learned potentials. It's named as it was built, and its bonds show what it became. Only a few of the added and near atoms have a hole. Most near ones were picked for a bond to an added atom or for the largest change of their potential in our DFT code, so they aren't typical. Each charge has the spin that a search for lower electronic states found in our DFT code, and keeps it with the hole. Of the charges that stayed at the defect, those given are up to three that HSE06 has lowest as the Fermi level crosses the gap of Si₀.₅Ge₀.₅, with the one at its top, and the neutral one of a bare O vacancy. None under −4 was tried, and those over +4 only for some impurities and added protons. The defect's own images are removed by that model too, with static permittivities, and its cell is lined up with the clean stack at the far atoms. Each binding energy is calculated as a difference from the same line in a gas, and put on an absolute scale by the measured Si 2p at 107.3 eV in SiH₄ (as given in Ozaki, arXiv:1607.05544, 2016). A shift uses no measured value. The valence edge of Si₀.₅Ge₀.₅ is its bulk's, at the layer's middle in the clean stack, in each functional's own bands, and a crystal's includes spin–orbit coupling. Its distance from this cell's last filled level is our DFT code's, with r²SCAN's for PBEsol. A measurement from the Fermi level is higher by that level's height over the edge. Against measurements, this study's HSE06 values (r²SCAN's at metals) were off on average by 0.32 eV (28.4%) in 55 shifts of atoms at interfaces or defects (with the right sign in 50 of the 51 of 0.3 eV or more), 0.33 eV (12.1%) in 16 shifts between layers (with the right sign in 16 of the 16 of 0.3 eV or more) and 0.42 eV (42% of a typical shift of 1 eV) in 38 lines counted from another element's or from a metal's Fermi level. Our marks are 25% with nine right signs in ten for each of the first two groups, and 0.5 eV for the third. By those, the first misses. Without GeO₂'s values, whose miss led us to change Ge's PAW file, the first group was 0.29 eV (26.6%) off, and the first misses. 49 more measured values have no calculated one. A measured peak's assignment to a bonding is itself often inferred, and some were measured on another shell, as Ga's and Ge's 3d. Of the shifts in the first two groups, Si's 36 were 0.20 eV (10.8%) off. As a test of the frozen core, HSE06's shifts between gas molecules were set against all-electron ΔSCF in PySCF: Si 2p was, on average over 5 shifts, 0.26 eV (12%) too large. Each value is one atom's, in one small model, and atoms of one bonding differ by a few tenths of an eV in a glass. The core is frozen but for the hole."}], "members": [{"member": "25%: a vacancy of Si (built at Si66), 7.6 Å into the Si₀.₇₅Ge₀.₂₅ from interface 1: Si56, 2.0 Å from the defect's centre, with bonds to three Si", "note": "In HSE06, r²SCAN and PBEsol the hole on Si56 in charge −1 moves the unpaired electrons among the defect's atoms, which is counted in its screening, though sudden photoemission need not do that.", "HSE06": -0.29, "r²SCAN": -0.34, "PBEsol": -0.29}, {"member": "25%: a vacancy of Si (built at Si66), 7.6 Å into the Si₀.₇₅Ge₀.₂₅ from interface 1: Si77, 2.2 Å from the defect's centre, with bonds to three Si", "note": "In HSE06, r²SCAN and PBEsol the hole on Si77 in charge −1 moves the unpaired electrons among the defect's atoms, which is counted in its screening, though sudden photoemission need not do that.", "HSE06": -0.83, "r²SCAN": -0.84, "PBEsol": -0.72}, {"member": "50%: a vacancy of Si (built at Si66), 7.7 Å into the Si₀.₅Ge₀.₅ from interface 1: Si83, 3.9 Å from the defect's centre, with bonds to two Ge and two Si", "HSE06": -0.37, "r²SCAN": -0.38, "PBEsol": -0.35}], "agreement": {"margin": 0.1, "all methods": {"on_each_member's_sign": {"agree": 3, "disagree": 0}, "on_each_pair's_order": {"agree": 2, "disagree": 0, "too_close_to_tell": 1}}, "r²SCAN against HSE06": {"on_each_member's_sign": {"agree": 3, "disagree": 0}, "on_each_pair's_order": {"agree": 2, "disagree": 0, "too_close_to_tell": 1}, "mean_difference": -0.0233, "mean_absolute_difference_as_percent_of_the_mean_size": 4.7, "mean_absolute_difference_in_changes_between_members_as_percent_of_their_mean_size": 7.4}, "PBEsol against HSE06": {"on_each_member's_sign": {"agree": 3, "disagree": 0}, "on_each_pair's_order": {"agree": 2, "disagree": 0, "too_close_to_tell": 1}, "mean_difference": 0.0433, "mean_absolute_difference_as_percent_of_the_mean_size": 8.7, "mean_absolute_difference_in_changes_between_members_as_percent_of_their_mean_size": 20.4}}}, {"quantity": "the change that the defect makes in an atom's Si 2p binding energy, in eV, with the defect in charge 0", "methods_and_checks": [{"for": ["25%: a vacancy of Si (built at Si66), 7.6 Å into the Si₀.₇₅Ge₀.₂₅ from interface 1: Si56, 2.1 Å from the defect's centre, with bonds to three Si", "25%: a vacancy of Si (built at Si66), 7.6 Å into the Si₀.₇₅Ge₀.₂₅ from interface 1: Si77, 2.1 Å from the defect's centre, with bonds to three Si"], "about": "XPS binding energies by ΔSCF in VASP 6.6.1, with plane waves to 420 eV and PAW potentials, in the screened hybrid HSE06, the meta-GGA r²SCAN and the GGA PBEsol, each self-consistent. A binding energy is the total energy with one core electron taken from one atom, less the ground state's, with the atoms held. The valence electrons relax about the hole. The hole is spherical and has no spin, and the other core electrons are frozen, so there are no multiplets, spin–orbit splittings, satellites or widths. The structures were relaxed beforehand in our DFT code's HSE06. The runs have the one k-point (¼, ¼, ¼). The electron leaves the cell, and the hole's periodic images are removed by this study's own solution of Komsa and Pasquarello's model, with the layers' calculated optical permittivities. That leaves a lone hole at its nearest interface, with the thick layer on each side going on for ever, and with any layer of under 8.5 Å between them as it is. No layer has free carriers. The defect has the lowest form that a search found near its site, from starts that were built by rule or proposed by learned potentials. It's named as it was built, and its bonds show what it became. Only a few of the added and near atoms have a hole. Most near ones were picked for a bond to an added atom or for the largest change of their potential in our DFT code, so they aren't typical. Each charge has the spin that a search for lower electronic states found in our DFT code, and keeps it with the hole. Of the charges that stayed at the defect, those given are up to three that HSE06 has lowest as the Fermi level crosses the gap of Si₀.₇₅Ge₀.₂₅, with the one at its top, and the neutral one of a bare O vacancy. None under −4 was tried, and those over +4 only for some impurities and added protons. The defect's own images are removed by that model too, with static permittivities, and its cell is lined up with the clean stack at the far atoms. Each binding energy is calculated as a difference from the same line in a gas, and put on an absolute scale by the measured Si 2p at 107.3 eV in SiH₄ (as given in Ozaki, arXiv:1607.05544, 2016). A shift uses no measured value. The valence edge of Si₀.₇₅Ge₀.₂₅ is its bulk's, at the layer's middle in the clean stack, in each functional's own bands, and a crystal's includes spin–orbit coupling. Its distance from this cell's last filled level is our DFT code's, with r²SCAN's for PBEsol. A measurement from the Fermi level is higher by that level's height over the edge. Against measurements, this study's HSE06 values (r²SCAN's at metals) were off on average by 0.32 eV (28.4%) in 55 shifts of atoms at interfaces or defects (with the right sign in 50 of the 51 of 0.3 eV or more), 0.33 eV (12.1%) in 16 shifts between layers (with the right sign in 16 of the 16 of 0.3 eV or more) and 0.42 eV (42% of a typical shift of 1 eV) in 38 lines counted from another element's or from a metal's Fermi level. Our marks are 25% with nine right signs in ten for each of the first two groups, and 0.5 eV for the third. By those, the first misses. Without GeO₂'s values, whose miss led us to change Ge's PAW file, the first group was 0.29 eV (26.6%) off, and the first misses. 49 more measured values have no calculated one. A measured peak's assignment to a bonding is itself often inferred, and some were measured on another shell, as Ga's and Ge's 3d. Of the shifts in the first two groups, Si's 36 were 0.20 eV (10.8%) off. As a test of the frozen core, HSE06's shifts between gas molecules were set against all-electron ΔSCF in PySCF: Si 2p was, on average over 5 shifts, 0.26 eV (12%) too large. Each value is one atom's, in one small model, and atoms of one bonding differ by a few tenths of an eV in a glass. The core is frozen but for the hole."}, {"for": ["50%: a vacancy of Si (built at Si66), 7.7 Å into the Si₀.₅Ge₀.₅ from interface 1: Si77, 2.1 Å from the defect's centre, with bonds to two Si and one Ge", "50%: a vacancy of Si (built at Si66), 7.7 Å into the Si₀.₅Ge₀.₅ from interface 1: Si83, 3.9 Å from the defect's centre, with bonds to two Ge and two Si"], "about": "XPS binding energies by ΔSCF in VASP 6.6.1, with plane waves to 420 eV and PAW potentials, in the screened hybrid HSE06, the meta-GGA r²SCAN and the GGA PBEsol, each self-consistent. A binding energy is the total energy with one core electron taken from one atom, less the ground state's, with the atoms held. The valence electrons relax about the hole. The hole is spherical and has no spin, and the other core electrons are frozen, so there are no multiplets, spin–orbit splittings, satellites or widths. The structures were relaxed beforehand in our DFT code's HSE06. The runs have the one k-point (¼, ¼, ¼). The electron leaves the cell, and the hole's periodic images are removed by this study's own solution of Komsa and Pasquarello's model, with the layers' calculated optical permittivities. That leaves a lone hole at its nearest interface, with the thick layer on each side going on for ever, and with any layer of under 8.5 Å between them as it is. No layer has free carriers. The defect has the lowest form that a search found near its site, from starts that were built by rule or proposed by learned potentials. It's named as it was built, and its bonds show what it became. Only a few of the added and near atoms have a hole. Most near ones were picked for a bond to an added atom or for the largest change of their potential in our DFT code, so they aren't typical. Each charge has the spin that a search for lower electronic states found in our DFT code, and keeps it with the hole. Of the charges that stayed at the defect, those given are up to three that HSE06 has lowest as the Fermi level crosses the gap of Si₀.₅Ge₀.₅, with the one at its top, and the neutral one of a bare O vacancy. None under −4 was tried, and those over +4 only for some impurities and added protons. The defect's own images are removed by that model too, with static permittivities, and its cell is lined up with the clean stack at the far atoms. Each binding energy is calculated as a difference from the same line in a gas, and put on an absolute scale by the measured Si 2p at 107.3 eV in SiH₄ (as given in Ozaki, arXiv:1607.05544, 2016). A shift uses no measured value. The valence edge of Si₀.₅Ge₀.₅ is its bulk's, at the layer's middle in the clean stack, in each functional's own bands, and a crystal's includes spin–orbit coupling. Its distance from this cell's last filled level is our DFT code's, with r²SCAN's for PBEsol. A measurement from the Fermi level is higher by that level's height over the edge. Against measurements, this study's HSE06 values (r²SCAN's at metals) were off on average by 0.32 eV (28.4%) in 55 shifts of atoms at interfaces or defects (with the right sign in 50 of the 51 of 0.3 eV or more), 0.33 eV (12.1%) in 16 shifts between layers (with the right sign in 16 of the 16 of 0.3 eV or more) and 0.42 eV (42% of a typical shift of 1 eV) in 38 lines counted from another element's or from a metal's Fermi level. Our marks are 25% with nine right signs in ten for each of the first two groups, and 0.5 eV for the third. By those, the first misses. Without GeO₂'s values, whose miss led us to change Ge's PAW file, the first group was 0.29 eV (26.6%) off, and the first misses. 49 more measured values have no calculated one. A measured peak's assignment to a bonding is itself often inferred, and some were measured on another shell, as Ga's and Ge's 3d. Of the shifts in the first two groups, Si's 36 were 0.20 eV (10.8%) off. As a test of the frozen core, HSE06's shifts between gas molecules were set against all-electron ΔSCF in PySCF: Si 2p was, on average over 5 shifts, 0.26 eV (12%) too large. Each value is one atom's, in one small model, and atoms of one bonding differ by a few tenths of an eV in a glass. The core is frozen but for the hole."}], "members": [{"member": "25%: a vacancy of Si (built at Si66), 7.6 Å into the Si₀.₇₅Ge₀.₂₅ from interface 1: Si56, 2.1 Å from the defect's centre, with bonds to three Si", "HSE06": -0.01, "r²SCAN": -0.12, "PBEsol": -0.11}, {"member": "25%: a vacancy of Si (built at Si66), 7.6 Å into the Si₀.₇₅Ge₀.₂₅ from interface 1: Si77, 2.1 Å from the defect's centre, with bonds to three Si", "HSE06": 0.06, "r²SCAN": -0.05, "PBEsol": -0.05}, {"member": "50%: a vacancy of Si (built at Si66), 7.7 Å into the Si₀.₅Ge₀.₅ from interface 1: Si77, 2.1 Å from the defect's centre, with bonds to two Si and one Ge", "HSE06": 0.13, "r²SCAN": 0.01, "PBEsol": 0.0}, {"member": "50%: a vacancy of Si (built at Si66), 7.7 Å into the Si₀.₅Ge₀.₅ from interface 1: Si83, 3.9 Å from the defect's centre, with bonds to two Ge and two Si", "HSE06": -0.14, "r²SCAN": -0.17, "PBEsol": -0.17}], "agreement": {"margin": 0.1, "all methods": {"on_each_member's_sign": {"agree": 1, "disagree": 0, "too_close_to_tell": 3}, "on_each_pair's_order": {"agree": 3, "disagree": 0, "too_close_to_tell": 3}}, "r²SCAN against HSE06": {"on_each_member's_sign": {"agree": 1, "disagree": 0, "too_close_to_tell": 3}, "on_each_pair's_order": {"agree": 3, "disagree": 0, "too_close_to_tell": 3}, "mean_difference": -0.0925, "mean_absolute_difference_as_percent_of_the_mean_size": null, "mean_absolute_difference_in_changes_between_members_as_percent_of_their_mean_size": 30.7}, "PBEsol against HSE06": {"on_each_member's_sign": {"agree": 1, "disagree": 0, "too_close_to_tell": 3}, "on_each_pair's_order": {"agree": 3, "disagree": 0, "too_close_to_tell": 3}, "mean_difference": -0.0925, "mean_absolute_difference_as_percent_of_the_mean_size": null, "mean_absolute_difference_in_changes_between_members_as_percent_of_their_mean_size": 35.2}}}, {"quantity": "the change that the defect makes in an atom's Si 2p binding energy, in eV, with the defect in charge −2", "methods_and_checks": [{"for": ["25%: a vacancy of Si (built at Si66), 7.6 Å into the Si₀.₇₅Ge₀.₂₅ from interface 1: Si56, 2.1 Å from the defect's centre, with bonds to three Si", "25%: a vacancy of Si (built at Si66), 7.6 Å into the Si₀.₇₅Ge₀.₂₅ from interface 1: Si77, 2.1 Å from the defect's centre, with bonds to three Si"], "about": "XPS binding energies by ΔSCF in VASP 6.6.1, with plane waves to 420 eV and PAW potentials, in the screened hybrid HSE06, the meta-GGA r²SCAN and the GGA PBEsol, each self-consistent. A binding energy is the total energy with one core electron taken from one atom, less the ground state's, with the atoms held. The valence electrons relax about the hole. The hole is spherical and has no spin, and the other core electrons are frozen, so there are no multiplets, spin–orbit splittings, satellites or widths. The structures were relaxed beforehand in our DFT code's HSE06. The runs have the one k-point (¼, ¼, ¼). The electron leaves the cell, and the hole's periodic images are removed by this study's own solution of Komsa and Pasquarello's model, with the layers' calculated optical permittivities. That leaves a lone hole at its nearest interface, with the thick layer on each side going on for ever, and with any layer of under 8.5 Å between them as it is. No layer has free carriers. The defect has the lowest form that a search found near its site, from starts that were built by rule or proposed by learned potentials. It's named as it was built, and its bonds show what it became. Only a few of the added and near atoms have a hole. Most near ones were picked for a bond to an added atom or for the largest change of their potential in our DFT code, so they aren't typical. Each charge has the spin that a search for lower electronic states found in our DFT code, and keeps it with the hole. Of the charges that stayed at the defect, those given are up to three that HSE06 has lowest as the Fermi level crosses the gap of Si₀.₇₅Ge₀.₂₅, with the one at its top, and the neutral one of a bare O vacancy. None under −4 was tried, and those over +4 only for some impurities and added protons. The defect's own images are removed by that model too, with static permittivities, and its cell is lined up with the clean stack at the far atoms. Each binding energy is calculated as a difference from the same line in a gas, and put on an absolute scale by the measured Si 2p at 107.3 eV in SiH₄ (as given in Ozaki, arXiv:1607.05544, 2016). A shift uses no measured value. The valence edge of Si₀.₇₅Ge₀.₂₅ is its bulk's, at the layer's middle in the clean stack, in each functional's own bands, and a crystal's includes spin–orbit coupling. Its distance from this cell's last filled level is our DFT code's, with r²SCAN's for PBEsol. A measurement from the Fermi level is higher by that level's height over the edge. Against measurements, this study's HSE06 values (r²SCAN's at metals) were off on average by 0.32 eV (28.4%) in 55 shifts of atoms at interfaces or defects (with the right sign in 50 of the 51 of 0.3 eV or more), 0.33 eV (12.1%) in 16 shifts between layers (with the right sign in 16 of the 16 of 0.3 eV or more) and 0.42 eV (42% of a typical shift of 1 eV) in 38 lines counted from another element's or from a metal's Fermi level. Our marks are 25% with nine right signs in ten for each of the first two groups, and 0.5 eV for the third. By those, the first misses. Without GeO₂'s values, whose miss led us to change Ge's PAW file, the first group was 0.29 eV (26.6%) off, and the first misses. 49 more measured values have no calculated one. A measured peak's assignment to a bonding is itself often inferred, and some were measured on another shell, as Ga's and Ge's 3d. Of the shifts in the first two groups, Si's 36 were 0.20 eV (10.8%) off. As a test of the frozen core, HSE06's shifts between gas molecules were set against all-electron ΔSCF in PySCF: Si 2p was, on average over 5 shifts, 0.26 eV (12%) too large. Each value is one atom's, in one small model, and atoms of one bonding differ by a few tenths of an eV in a glass. The core is frozen but for the hole."}, {"for": ["50%: a vacancy of Si (built at Si66), 7.7 Å into the Si₀.₅Ge₀.₅ from interface 1: Si77, 2.0 Å from the defect's centre, with bonds to two Si and one Ge", "50%: a vacancy of Si (built at Si66), 7.7 Å into the Si₀.₅Ge₀.₅ from interface 1: Si83, 3.9 Å from the defect's centre, with bonds to two Ge and two Si"], "about": "XPS binding energies by ΔSCF in VASP 6.6.1, with plane waves to 420 eV and PAW potentials, in the screened hybrid HSE06, the meta-GGA r²SCAN and the GGA PBEsol, each self-consistent. A binding energy is the total energy with one core electron taken from one atom, less the ground state's, with the atoms held. The valence electrons relax about the hole. The hole is spherical and has no spin, and the other core electrons are frozen, so there are no multiplets, spin–orbit splittings, satellites or widths. The structures were relaxed beforehand in our DFT code's HSE06. The runs have the one k-point (¼, ¼, ¼). The electron leaves the cell, and the hole's periodic images are removed by this study's own solution of Komsa and Pasquarello's model, with the layers' calculated optical permittivities. That leaves a lone hole at its nearest interface, with the thick layer on each side going on for ever, and with any layer of under 8.5 Å between them as it is. No layer has free carriers. The defect has the lowest form that a search found near its site, from starts that were built by rule or proposed by learned potentials. It's named as it was built, and its bonds show what it became. Only a few of the added and near atoms have a hole. Most near ones were picked for a bond to an added atom or for the largest change of their potential in our DFT code, so they aren't typical. Each charge has the spin that a search for lower electronic states found in our DFT code, and keeps it with the hole. Of the charges that stayed at the defect, those given are up to three that HSE06 has lowest as the Fermi level crosses the gap of Si₀.₅Ge₀.₅, with the one at its top, and the neutral one of a bare O vacancy. None under −4 was tried, and those over +4 only for some impurities and added protons. The defect's own images are removed by that model too, with static permittivities, and its cell is lined up with the clean stack at the far atoms. Each binding energy is calculated as a difference from the same line in a gas, and put on an absolute scale by the measured Si 2p at 107.3 eV in SiH₄ (as given in Ozaki, arXiv:1607.05544, 2016). A shift uses no measured value. The valence edge of Si₀.₅Ge₀.₅ is its bulk's, at the layer's middle in the clean stack, in each functional's own bands, and a crystal's includes spin–orbit coupling. Its distance from this cell's last filled level is our DFT code's, with r²SCAN's for PBEsol. A measurement from the Fermi level is higher by that level's height over the edge. Against measurements, this study's HSE06 values (r²SCAN's at metals) were off on average by 0.32 eV (28.4%) in 55 shifts of atoms at interfaces or defects (with the right sign in 50 of the 51 of 0.3 eV or more), 0.33 eV (12.1%) in 16 shifts between layers (with the right sign in 16 of the 16 of 0.3 eV or more) and 0.42 eV (42% of a typical shift of 1 eV) in 38 lines counted from another element's or from a metal's Fermi level. Our marks are 25% with nine right signs in ten for each of the first two groups, and 0.5 eV for the third. By those, the first misses. Without GeO₂'s values, whose miss led us to change Ge's PAW file, the first group was 0.29 eV (26.6%) off, and the first misses. 49 more measured values have no calculated one. A measured peak's assignment to a bonding is itself often inferred, and some were measured on another shell, as Ga's and Ge's 3d. Of the shifts in the first two groups, Si's 36 were 0.20 eV (10.8%) off. As a test of the frozen core, HSE06's shifts between gas molecules were set against all-electron ΔSCF in PySCF: Si 2p was, on average over 5 shifts, 0.26 eV (12%) too large. Each value is one atom's, in one small model, and atoms of one bonding differ by a few tenths of an eV in a glass. The core is frozen but for the hole."}], "members": [{"member": "25%: a vacancy of Si (built at Si66), 7.6 Å into the Si₀.₇₅Ge₀.₂₅ from interface 1: Si56, 2.1 Å from the defect's centre, with bonds to three Si", "HSE06": -0.89, "r²SCAN": -0.87, "PBEsol": -0.74}, {"member": "25%: a vacancy of Si (built at Si66), 7.6 Å into the Si₀.₇₅Ge₀.₂₅ from interface 1: Si77, 2.1 Å from the defect's centre, with bonds to three Si", "HSE06": -0.97, "r²SCAN": -0.95, "PBEsol": -0.82}, {"member": "50%: a vacancy of Si (built at Si66), 7.7 Å into the Si₀.₅Ge₀.₅ from interface 1: Si77, 2.0 Å from the defect's centre, with bonds to two Si and one Ge", "note": "With the defect in charge −2, in a cell of twice the area, where it may have relaxed to another form, the potential at these atoms differs by up to 0.37 eV in our DFT code's HSE06. Going by the potential at this atom in our DFT code's HSE06, a cell of twice the area would add +0.37 eV to its line.", "HSE06": -0.96, "r²SCAN": -0.95, "PBEsol": -0.8}, {"member": "50%: a vacancy of Si (built at Si66), 7.7 Å into the Si₀.₅Ge₀.₅ from interface 1: Si83, 3.9 Å from the defect's centre, with bonds to two Ge and two Si", "note": "With the defect in charge −2, in a cell of twice the area, where it may have relaxed to another form, the potential at these atoms differs by up to 0.37 eV in our DFT code's HSE06.", "HSE06": -0.74, "r²SCAN": -0.72, "PBEsol": -0.63}], "agreement": {"margin": 0.1, "all methods": {"on_each_member's_sign": {"agree": 4, "disagree": 0}, "on_each_pair's_order": {"agree": 3, "disagree": 0, "too_close_to_tell": 3}}, "r²SCAN against HSE06": {"on_each_member's_sign": {"agree": 4, "disagree": 0}, "on_each_pair's_order": {"agree": 3, "disagree": 0, "too_close_to_tell": 3}, "mean_difference": 0.0175, "mean_absolute_difference_as_percent_of_the_mean_size": 2.0, "mean_absolute_difference_in_changes_between_members_as_percent_of_their_mean_size": 3.9}, "PBEsol against HSE06": {"on_each_member's_sign": {"agree": 4, "disagree": 0}, "on_each_pair's_order": {"agree": 3, "disagree": 0, "too_close_to_tell": 3}, "mean_difference": 0.142, "mean_absolute_difference_as_percent_of_the_mean_size": 16.0, "mean_absolute_difference_in_changes_between_members_as_percent_of_their_mean_size": 19.7}}}]}